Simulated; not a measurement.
{"formula": "K2Te", "space_group": "Fm-3m", "property": "an insulator's quasiparticle gap, as photoemission measures it", "method": {"name": "G₀W₀, starting from the crystal as relaxed in r²SCAN+rVV10", "program": "dft", "settings": {"start": "PBE"}, "as_run": ["G₀W₀ from PBE, by the DFT code, on the structure that r²SCAN+rVV10 relaxed in the DFT code, with the screening's full dependence on frequency and without spin–orbit coupling or phonons."], "by_quantity": ["band gap, least direct gap: G₀W₀ from PBE"], "in_general": "One step of many-body perturbation theory corrects a starting functional's band edges for screened exchange and correlation. Excitons, phonons and spin–orbit coupling, which usually lower absorption edges, are left out. Started from r²SCAN it averaged 0.1 eV above 24 simple solids' measured gaps, and started from HSE06 0.3, scattering by 0.2. From r²SCAN, shallow filled d levels left gaps too narrow, by 1.4 eV in CuCl and 0.5 in ZnO, probably partly because our basis is incomplete. The DFT code calculates the quasiparticle levels. Our own scripts extrapolate them in plane waves and k-points, interpolate the corrections onto the crystal's denser bands, and for heavy atoms may estimate spin–orbit coupling from its effect in r²SCAN.", "caveats": ["One step of GW depends on its start. From PBE it usually leaves gaps too narrow, most with shallow filled d levels, or where it more than doubles PBE's gap."]}, "notes": ["G₀W₀ from PBE, by the DFT code, on the structure that r²SCAN+rVV10 relaxed in the DFT code, with the screening's full dependence on frequency and without spin–orbit coupling or phonons."], "values": {"band_gap_by_G₀W₀_from_PBE_in_eV": 3.8, "least_direct_gap_by_G₀W₀_from_PBE_in_eV": 3.83, "excess_of_the_least_direct_gap_over_the_band_gap_by_G₀W₀_from_PBE_in_eV": 0.03}, "structure": {"cell": {"a": 8.12}, "sites": [["K", "8c", 0.25, 0.25, 0.25], ["Te", "4a", 0, 0, 0]], "relaxed_in": "r²SCAN+rVV10", "starting_structure": "a measured one from the Crystallography Open Database"}, "notes_on_the_results": {"notes": ["Band gap by G₀W₀: 3.80 eV, indirect, from L to Γ. The least direct gap is 3.83 eV, at Γ. Other k-points, in another valley or along a flat band, lie so near an edge in energy that whether the gap is direct is too close to tell. Taken at face value, the valence band is about as high at a point near k = (0.5, 0.5, 0) as at L. Here k is in the reciprocal axes of the conventional cell.", "In PBE, G₀W₀'s two edge states lie 2.24 eV apart. With bare exact exchange in place of PBE's exchange and correlation they would lie 7.8 eV apart, so screening takes back 4.1 eV. The quasiparticles' weights Z are 0.75 at the top and 0.81 at the bottom.", "Convergence: 64 k-points, with the screening and the empty bands cut off at 100 eV, give an unconverged 3.64 eV. Extrapolating the mesh, from 16 and 64 points, changes that by +0.02 eV. Extrapolating the basis, by runs with harder PAW files and cutoffs of up to 400 eV on a coarser mesh, and by a remainder that is fitted to higher cutoffs in small cells, changes it by +0.13 eV. The numerical error is about ±0.06 eV, mostly from the basis.", "Spin–orbit coupling narrows r²SCAN's gap by 0.20 eV."], "on_the_method": {"caveats": ["The numerical error is about ±0.06 eV, mostly from the basis."], "uncertainty_of_the_calculation": {"band gap": "0.06 eV"}}}, "run_times": {"this_calculation": ["G₀W₀@PBE quasiparticle energies with their ground state, 5 runs (3 atoms): from 4 s (4 k-points, 321 bands, 100 eV screening cutoff) to 59 s (4 k-points, 1,291 bands, 260 eV screening cutoff) on 4 vCPUs (AMD EPYC), summing to 2.0 min.", "G₀W₀@PBE quasiparticle energies with their ground state (3 atoms, 4 k-points, 2,448 bands, 400 eV screening cutoff): 1.9 min on 16 vCPUs (AMD EPYC).", "r²SCAN+rVV10 single point with band energies (3 atoms, 4×4×4 k-mesh, bands at 4 k-points): 4 s on 4 vCPUs (AMD EPYC).", "r²SCAN single point, 2 runs (3 atoms): 4 s (4×4×4 k-mesh) and 4 s (7×7×7 k-mesh) on 4 vCPUs (AMD EPYC).", "r²SCAN single point with band energies, 2 runs (3 atoms, 4×4×4 k-mesh): 3 s (bands at 12 k-points) and 4 s (bands at 33 k-points) on 4 vCPUs (AMD EPYC).", "r²SCAN+SOC single point with band energies (3 atoms, 4×4×4 k-mesh, with a search for the band edges over many further k-points): 6 s on 16 vCPUs (Intel Xeon).", "Together these used 41 vCPU-minutes."]}}